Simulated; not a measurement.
{"material": "amorphous SiO₂/largely crystalline HfO₂ with an oxide layer of 75% Ce and 25% V", "family": "dipole layers between amorphous silica and largely crystalline hafnia", "design": {"dopant": "V", "codopant": "Ce", "share": 75}, "added_cations_1e14_per_cm2": {"Ce": 5.44, "V": 1.81}, "method": "Learned potentials made this structure. NEP89 quenched the two films, and PET-MAD relaxed them, and then, with every mass set to 25 u, melted the middle of the stack at 5000 K, held it at 3200 K for 4.5 ps, cooled it to 1400 K in 9 ps and then to 100 K, and relaxed it. r²SCAN at 500 eV (PAW, Γ point, dipole correction) then relaxed it for up to 12 steps, towards 0.12 eV/Å. Atoms tagged 0 stayed where the potentials put them, and those tagged 2 moved as one body. The undoped stacks' and crystalline oxides' values were calculated beforehand in the DFT code, with the same PAW files. A threshold shift is the vacuum step of a blank, which is the same stack with a layer of HfO₂, less this stack's.", "check_against_measurements": "This method missed its check: for six elements, differences between mean shifts were 0.32 V off, where 0.25 was allowed and predicting no change gives 0.44. That supports a large change's direction, and not its size. The other quantities are unchecked. No measured shift was compared for Ce. No measured shift was compared for V.", "limits": "There is no silicon channel, gate metal or fixed charge, and the layer was put at the interface by hand. The potentials have no explicit long-range electrostatics. PET-MAD's energies favour large dipoles more than r²SCAN's do, so it probably exaggerates differences between layers. The slab's free faces can set its gap. The melt's height is fixed by an assumed volume for each oxide, which the added thickness mostly repeats.", "note": "This is one small glass. Its step scatters from glass to glass by 0.6 to 1.2 V, depending on the layer, so only the mean of many is a prediction. A state's shares are as the DFT code divides it among the atoms, and another division would give other shares.", "zero_of_the_shifts": "The blank only adds HfO₂ to HfO₂, which should shift nothing, yet its vacuum step lies 0.26 ± 0.05 V from that of the stack with no layer, for an unknown cause. So the zero of these shifts is unsure by about that much, and those from the blank were mostly more negative than the measured ones.", "threshold_shift_of_all_cells_V": {"mean": -0.461, "standard_error": 0.061, "cells": 122, "mean_from_the_stack_with_no_layer": -0.198}, "r2SCAN": {"vacuum_step_hafnia_less_silica_eV": -1.974, "slab_gap_eV": 1.531, "highest_filled_state_shares": {"O": 0.93, "Si": 0.03, "Hf": 0.01, "V": 0.01, "Ce": 0.03}, "lowest_empty_state_shares": {"O": 0.04, "Si": 0.0, "Hf": 0.0, "V": 0.0, "Ce": 0.95}, "threshold_shift_V": 0.551, "largest_force_left_eV_per_angstrom": 0.083, "dopants": {"Ce": {"effective_coordination_number": 5.12, "oxygen_bond_angstrom": 2.233, "share_of_its_oxygens_on_Si": 0.45, "share_of_its_oxygens_on_Hf": 0.55}, "V": {"effective_coordination_number": 4.1, "oxygen_bond_angstrom": 1.745, "share_of_its_oxygens_on_Si": 0.44, "share_of_its_oxygens_on_Hf": 0.22}}, "Si_O_Si_bridges": 39, "oxygens_on_one_Si": 19, "O_O_bonds": 0}, "structure_from_the_learned_potentials": {"cell_angstrom": [10.5, 10.5, 29.0], "elements": "O O Si O O O O O O Si Si O Si Si Si O O O Si O O O Si O O O Si Si O O Si O O O Si O Si O O Si O O O O O Si O Si O Si Si O O Si Si Si O O O O O Si O O O O Si Si O O O O Hf Hf O Hf O O Hf O Hf O O Hf Hf O Hf O Hf O O O O O O Hf O O O O O Hf O Hf O O Hf Hf O O Hf O O O O O O O O O Hf O O O O Hf O O Hf Hf Hf O O Hf O Hf Hf O O O O O Hf O V O O O Ce Ce O V O Ce O O O O Ce O O O O Ce O Ce O O O", "tags": "1000010001111101010001000001111010010001110111011001110010010001001010101112121211112221212222111111221111212121222121221211221211112222222211221111111111111111111111111", "positions_angstrom": [[5.36, 4.324, 9.963], [2.27, 1.735, 8.191], [4.449, 5.534, 5.993], [8.019, 7.15, 5.001], [8.524, 3.012, 6.225], [8.376, 3.748, 10.715], [5.318, 6.712, 5.252], [0.569, 9.319, 8.441], [6.514, 10.289, 7.491], [2.728, 0.708, 9.421], [1.998, 8.946, 11.023], [5.846, 8.642, 9.564], [6.521, 1.801, 19.159], [0.919, 2.999, 12.172], [6.81, 8.898, 8.308], [7.891, 5.477, 18.415], [5.598, 1.404, 5.628], [8.333, 9.043, 8.924], [6.651, 0.181, 5.893], [6.735, 7.722, 7.198], [9.37, 0.597, 7.644], [1.695, 10.453, 10.442], [8.494, 4.187, 7.338], [1.124, 5.967, 8.116], [9.398, 8.479, 6.692], [2.342, 7.92, 6.97], [1.857, 1.486, 6.603], [9.778, 3.964, 9.946], [3.811, 1.383, 10.431], [9.315, 3.453, 15.644], [9.039, 3.18, 14.051], [7.057, 4.287, 8.038], [8.751, 1.625, 13.793], [2.818, 5.676, 5.899], [5.484, 4.293, 8.383], [5.311, 10.146, 11.705], [4.62, 2.615, 6.126], [8.17, 0.663, 5.456], [8.886, 5.684, 6.922], [5.118, 8.674, 11.023], [8.301, 8.039, 18.774], [2.815, 4.608, 15.443], [1.88, 10.378, 6.371], [2.444, 5.554, 10.548], [0.463, 3.075, 10.621], [1.158, 6.227, 9.762], [4.791, 5.529, 7.588], [2.996, 5.303, 12.064], [5.48, 4.936, 14.918], [1.972, 9.331, 7.604], [1.638, 6.504, 6.65], [6.596, 6.854, 16.742], [7.212, 6.805, 14.076], [9.113, 0.305, 14.644], [9.27, 1.555, 6.321], [6.573, 7.714, 5.579], [1.129, 7.743, 10.328], [0.367, 1.914, 6.044], [4.869, 4.063, 5.393], [3.516, 1.033, 13.22], [4.868, 2.918, 7.727], [9.285, 6.987, 6.039], [3.149, 9.836, 8.596], [2.275, 3.873, 12.51], [9.59, 3.572, 8.366], [6.321, 9.27, 5.106], [4.511, 1.034, 11.899], [9.541, 9.507, 7.948], [1.1, 1.44, 12.486], [3.066, 2.214, 5.806], [4.565, 4.938, 12.412], [0.346, 6.641, 5.648], [9.754, 6.662, 18.49], [7.853, 9.619, 19.871], [3.965, 10.375, 17.924], [2.806, 0.599, 22.462], [2.859, 8.336, 20.047], [8.056, 9.691, 21.983], [6.267, 6.836, 18.717], [6.305, 7.286, 23.997], [2.939, 1.662, 18.182], [1.191, 5.504, 18.292], [9.763, 0.009, 20.174], [4.461, 9.527, 19.763], [9.806, 5.847, 22.473], [2.802, 4.473, 23.947], [8.059, 3.182, 23.57], [2.938, 6.575, 13.088], [4.557, 8.434, 23.567], [6.311, 5.54, 20.379], [1.057, 6.963, 22.181], [4.554, 1.718, 22.176], [4.556, 6.965, 22.179], [2.804, 9.723, 23.93], [1.124, 2.938, 17.848], [2.814, 6.816, 18.678], [7.52, 0.53, 18.488], [10.269, 5.501, 10.175], [0.669, 8.012, 18.909], [2.468, 9.879, 15.117], [9.804, 7.285, 23.996], [2.806, 5.846, 22.473], [4.557, 8.006, 18.188], [1.123, 4.133, 19.783], [6.128, 0.481, 20.316], [2.74, 5.543, 20.368], [6.305, 5.849, 22.47], [4.653, 4.061, 19.924], [9.81, 2.033, 23.99], [9.858, 3.045, 19.831], [8.056, 8.437, 23.568], [9.657, 5.861, 16.685], [8.061, 4.441, 21.99], [1.06, 1.717, 22.171], [1.051, 9.689, 21.983], [6.472, 2.982, 20.412], [6.308, 9.729, 23.939], [4.723, 8.142, 14.955], [4.561, 9.69, 21.984], [9.811, 4.475, 23.948], [1.181, 9.688, 19.833], [2.806, 2.029, 23.997], [2.882, 0.398, 20.295], [9.82, 5.6, 20.264], [4.552, 4.439, 21.991], [4.555, 3.182, 23.572], [5.0, 2.275, 18.686], [6.306, 4.476, 23.941], [3.706, 8.928, 16.399], [8.106, 4.172, 19.905], [5.084, 6.664, 13.748], [1.215, 0.408, 18.24], [8.055, 6.966, 22.179], [9.808, 0.598, 22.464], [6.306, 2.035, 23.993], [1.056, 8.433, 23.568], [6.306, 0.6, 22.465], [2.808, 7.283, 23.999], [9.805, 9.727, 23.938], [8.057, 1.717, 22.177], [4.543, 5.493, 18.511], [7.652, 2.846, 18.342], [1.059, 3.182, 23.569], [1.056, 4.438, 21.988], [1.745, 0.646, 13.973], [9.169, 0.602, 16.232], [0.124, 10.301, 14.27], [1.731, 9.119, 12.598], [6.539, 4.002, 11.698], [7.507, 5.302, 15.887], [3.532, 8.474, 10.804], [8.472, 8.058, 14.042], [6.178, 8.414, 20.073], [1.101, 7.866, 14.239], [5.654, 7.521, 12.004], [1.649, 1.984, 14.909], [9.461, 7.984, 15.368], [2.85, 3.059, 19.75], [0.832, 4.56, 16.057], [7.767, 4.083, 13.675], [10.328, 3.631, 13.185], [2.392, 7.524, 16.735], [5.54, 2.218, 12.326], [3.978, 3.159, 14.652], [9.626, 7.847, 12.876], [9.69, 1.606, 17.983], [3.749, 2.174, 16.406], [0.644, 5.941, 14.466], [7.972, 9.759, 14.143]]}, "structure_after_r2SCAN": {"cell_angstrom": [10.5, 10.5, 29.0], "elements": "O O Si O O O O O O Si Si O Si Si Si O O O Si O O O Si O O O Si Si O O Si O O O Si O Si O O Si O O O O O Si O Si O Si Si O O Si Si Si O O O O O Si O O O O Si Si O O O O Hf Hf O Hf O O Hf O Hf O O Hf Hf O Hf O Hf O O O O O O Hf O O O O O Hf O Hf O O Hf Hf O O Hf O O O O O O O O O Hf O O O O Hf O O Hf Hf Hf O O Hf O Hf Hf O O O O O Hf O V O O O Ce Ce O V O Ce O O O O Ce O O O O Ce O Ce O O O", "tags": "1000010001111101010001000001111010010001110111011001110010010001001010101112121211112221212222111111221111212121222121221211221211112222222211221111111111111111111111111", "positions_angstrom": [[5.323, 4.317, 9.963], [2.27, 1.735, 8.191], [4.449, 5.534, 5.993], [8.019, 7.15, 5.001], [8.524, 3.012, 6.225], [8.222, 3.768, 10.7], [5.318, 6.712, 5.252], [0.569, 9.319, 8.441], [6.514, 10.289, 7.491], [2.693, 0.692, 9.413], [1.925, 8.904, 10.992], [5.838, 8.629, 9.57], [6.079, 1.578, 18.921], [0.692, 2.861, 12.196], [6.81, 8.898, 8.308], [7.479, 5.26, 18.224], [5.598, 1.404, 5.628], [8.33, 9.045, 8.924], [6.651, 0.181, 5.893], [6.735, 7.722, 7.198], [9.37, 0.597, 7.644], [1.66, 10.416, 10.416], [8.494, 4.187, 7.338], [1.124, 5.967, 8.116], [9.398, 8.479, 6.692], [2.342, 7.92, 6.97], [1.857, 1.486, 6.603], [9.636, 3.98, 9.949], [3.747, 1.372, 10.443], [9.05, 2.928, 15.659], [8.78, 2.804, 14.05], [7.057, 4.287, 8.038], [8.458, 1.31, 13.599], [2.818, 5.676, 5.899], [5.484, 4.293, 8.383], [5.198, 10.086, 11.711], [4.62, 2.615, 6.126], [8.17, 0.663, 5.456], [8.886, 5.684, 6.922], [5.036, 8.624, 10.992], [7.888, 7.803, 18.555], [2.534, 4.377, 15.374], [1.88, 10.378, 6.371], [2.26, 5.42, 10.538], [0.267, 3.07, 10.666], [1.046, 6.191, 9.742], [4.791, 5.529, 7.588], [2.783, 5.16, 12.044], [5.175, 4.686, 14.784], [1.972, 9.331, 7.604], [1.638, 6.504, 6.65], [6.17, 6.579, 16.541], [6.993, 6.417, 13.924], [8.79, -0.056, 14.407], [9.27, 1.555, 6.321], [6.573, 7.714, 5.579], [1.049, 7.699, 10.317], [0.367, 1.914, 6.044], [4.869, 4.063, 5.393], [3.288, 0.886, 13.171], [4.868, 2.918, 7.727], [9.285, 6.987, 6.039], [3.149, 9.836, 8.596], [2.044, 3.748, 12.545], [9.59, 3.572, 8.366], [6.321, 9.27, 5.106], [4.36, 0.948, 11.921], [9.541, 9.507, 7.948], [0.876, 1.29, 12.386], [3.066, 2.214, 5.806], [4.352, 4.819, 12.331], [0.346, 6.641, 5.648], [9.334, 6.407, 18.233], [7.43, 9.386, 19.639], [3.576, 10.147, 17.754], [2.348, 0.329, 22.229], [2.398, 8.088, 19.815], [7.598, 9.42, 21.75], [5.849, 6.606, 18.522], [5.847, 7.015, 23.764], [2.492, 1.412, 17.994], [0.765, 5.264, 18.045], [9.321, -0.27, 19.972], [4.024, 9.269, 19.577], [9.348, 5.576, 22.24], [2.344, 4.202, 23.714], [7.601, 2.912, 23.337], [2.723, 6.438, 13.056], [4.099, 8.163, 23.334], [5.862, 5.276, 20.148], [0.599, 6.692, 21.948], [4.097, 1.447, 21.944], [4.098, 6.694, 21.946], [2.346, 9.453, 23.697], [0.723, 2.709, 17.643], [2.381, 6.577, 18.449], [7.126, 0.351, 18.291], [10.122, 5.52, 10.132], [0.236, 7.774, 18.625], [2.164, 9.686, 15.034], [9.346, 7.014, 23.763], [2.348, 5.576, 22.24], [4.147, 7.757, 18.023], [0.681, 3.884, 19.543], [5.673, 0.228, 20.07], [2.29, 5.292, 20.129], [5.847, 5.579, 22.237], [4.209, 3.816, 19.697], [9.352, 1.762, 23.757], [9.4, 2.793, 19.539], [7.598, 8.166, 23.335], [9.23, 5.52, 16.447], [7.603, 4.171, 21.757], [0.602, 1.446, 21.938], [0.594, 9.418, 21.75], [6.06, 2.713, 20.201], [5.85, 9.458, 23.706], [4.503, 8.049, 14.803], [4.104, 9.419, 21.751], [9.353, 4.204, 23.715], [0.72, 9.438, 19.589], [2.348, 1.759, 23.764], [2.421, 0.142, 20.066], [9.394, 5.349, 20.022], [4.094, 4.168, 21.758], [4.098, 2.912, 23.339], [4.55, 2.055, 18.486], [5.849, 4.205, 23.708], [3.402, 8.712, 16.246], [7.671, 3.912, 19.677], [4.876, 6.534, 13.666], [0.753, 0.177, 18.009], [7.597, 6.695, 21.946], [9.35, 0.327, 22.23], [5.848, 1.765, 23.76], [0.598, 8.162, 23.335], [5.848, 0.329, 22.232], [2.351, 7.012, 23.766], [9.348, 9.456, 23.705], [7.6, 1.446, 21.944], [4.11, 5.244, 18.285], [7.148, 2.672, 18.054], [0.601, 2.911, 23.336], [0.598, 4.167, 21.755], [1.461, 0.415, 13.854], [8.705, 0.171, 16.007], [-0.171, 10.027, 14.073], [1.613, 9.05, 12.561], [6.385, 3.93, 11.73], [7.119, 4.937, 15.831], [3.452, 8.414, 10.76], [8.234, 7.706, 13.853], [5.766, 8.172, 19.874], [0.853, 7.679, 14.128], [5.516, 7.447, 11.985], [1.273, 1.72, 14.828], [9.174, 7.754, 15.216], [2.406, 2.813, 19.554], [0.531, 4.284, 15.843], [7.534, 3.759, 13.732], [10.101, 3.382, 13.293], [2.053, 7.304, 16.49], [5.327, 2.153, 12.432], [3.726, 2.943, 14.524], [9.411, 7.494, 12.718], [9.251, 1.403, 17.63], [3.366, 1.907, 16.238], [0.412, 5.747, 14.328], [7.698, 9.397, 13.808]]}, "run_times": ["melt and quench of 2 cells with the learned potential PET-MAD, 64 runs (169 atoms): 2,076 to 7,426 s each on 4 vCPUs (AMD EPYC, Intel Xeon).", "r²SCAN relaxation, 126 runs (169 atoms): 527 to 4,284 s each on 16 vCPUs (AMD EPYC, Intel Xeon).", "HSE06 single point, 4 runs (169 atoms): 1,064 to 1,341 s each on 16 vCPUs (AMD EPYC, Intel Xeon).", "r²SCAN relaxation, with no result as it passed its time limit: 21,604 s on 16 vCPUs (Intel Xeon)."]}